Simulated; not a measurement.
{"formula": "YNiSb", "space_group": "F-43m", "property": "surface energy and band edges", "of": {"face": "(1 0 0)", "terminations": ["Ni, with YSb at 1.58 Å beneath it as cut", "YSb, with Ni at 1.58 Å beneath it as cut"]}, "method": {"name": "r²SCAN on a slab, with HSE06 for the band edges that are marked so", "program": "dft", "known_error": "In our tests on ten faces, ionisation energies were on average 0.4 eV off in HSE06 and 0.8 in r²SCAN, and up to 1.1 and 1.7 too low (MgO), and seven faces' affinities 0.3 and 0.4 eV off on average, and up to 0.9 and 1.2; the surface energy is untested."}, "notes": ["The slab has no spin, so any moment that Ni would take up at the face is left out.", "The band edges given are the crystal's own.", "The surface stress is rough: in our test on one face of a metal, it went from 0.8 to 1.9 N/m with the mesh and the thickness.", "The cut breaks 10.0 Ni–Sb (2.74 Å), 10.0 Y–Ni (2.74 Å) and 10.0 Y–Sb (3.17 Å) bonds per nm², for the two new faces together.", "The slab's two sides differ, so its energy and stress are their means, and any pair of numbers is in the order of the terminations.", "The slab is bare and stoichiometric. A learned potential (PET-OMat) chose its cut and starting positions, from which r²SCAN relaxed it, with its middle held. A reconstruction may have been missed.", "The values leave out spin–orbit coupling."], "caution": "Some of these results are doubtful; see the notes after them.", "structure": {"cell": {"a": 6.33}, "sites": [["Y", "4a", 0, 0, 0], ["Ni", "4c", 0.25, 0.25, 0.25], ["Sb", "4b", 0.5, 0.5, 0.5]], "relaxed_in": "r²SCAN", "starting_structure": "a measured one from the Crystallography Open Database", "slab": {"atoms": 21, "thickness_A": 22.2, "surface_cell": {"a": 4.48, "b": 4.48, "gamma": 90.0}}}, "values": {"mean_surface_energy_J_per_m2": 1.31, "ionisation_energy_eV": [3.82, 3.39], "electron_affinity_eV": [3.42, 2.99], "ionisation_energy_hse06_eV": [3.82, 3.41], "electron_affinity_hse06_eV": [3.38, 2.97], "work_function_eV": [3.45, 3.03], "mean_tensile_surface_stress_averaged_over_directions_N_per_m": 0.2, "outer_atoms_move_out_from_slab_middle_A": [{"Ni": -0.39}, {"Sb": 0.0, "Y": -0.02}]}, "ground_state": {"method": "r²SCAN", "program": "dft", "energy_above_hull_meV_per_atom": 0, "magnetic_order": "none"}, "notes_on_the_results": {"notes": ["The slab has next to no gap, because its faces have states of their own or charge passes between them. Moments or a larger reconstruction could open a gap and lower the energy.", "HSE06 was run on a mesh that is coarse for a slab with no gap, so its band edges are less sure.", "Another cut of this face gives 1.29 J/m².", "The remaining notes are on the crystal's structure and ground state.", "Without spin–orbit coupling, a narrow gap in r²SCAN of a compound of Sb, Te, Hg or Tl can be too wide as well as too narrow."]}, "run_times": {"this_property": ["The learned potential PET-OMat, first guess at the structure, which DFT may not use (3 atoms): 8 s on 4 vCPUs (Intel Xeon).", "The learned potential PET-OMat, screening and relaxations of candidate slabs, 3 runs (at most 128 atoms): from 18 s (1 face) to 76 s (8 faces) on 16 vCPUs, summing to 2.1 min.", "r²SCAN single point, 14 runs: from 11 s (3 atoms, 539 k-points) to 73 s (21 atoms, 35 k-points, cell with vacuum) on 4 vCPUs (AMD EPYC), summing to 8.9 min.", "r²SCAN single point, 8 runs (cell with vacuum): from 24 s (18 atoms, 169 k-points) to 89 s (42 atoms, 81 k-points) on 16 vCPUs (AMD EPYC), summing to 5.6 min.", "r²SCAN relaxation in a fixed cell, 10 runs (cell with vacuum): from 14 s (12 atoms, 81 k-points, 4 steps) to 66 s (42 atoms, 36 k-points, 2 steps) on 16 vCPUs (AMD EPYC), summing to 5.0 min.", "r²SCAN relaxation in a fixed cell (12 atoms, 25 k-points, cell with vacuum, 5 steps): 23 s on 4 vCPUs (AMD EPYC).", "r²SCAN single point with band energies, 3 runs (cell with vacuum): from 44 s (21 atoms, 169 k-points, bands at 39 k-points) to 2.1 min (42 atoms, 81 k-points, bands at 16 k-points) on 16 vCPUs (AMD EPYC), summing to 4.0 min.", "r²SCAN single point with band energies, 2 runs (3 atoms, bands at 1 k-point): 6 s (7×7×7 k-mesh) and 7 s (6×6×6 k-mesh) on 4 vCPUs (AMD EPYC).", "HSE06 single point with band energies (3 atoms, 6×6×6 k-mesh, bands at 1 k-point): 11 s on 16 vCPUs (Intel Xeon 6975P-C).", "HSE06 single point, 4 runs (cell with vacuum): from 2.1 min (12 atoms, 25 k-points) to 43 min (30 atoms, 16 k-points) on 16 vCPUs (AMD EPYC), summing to 58 min.", "Together these used 21 vCPU-hours.", "These runs were for 4 cuts of its faces together."]}}